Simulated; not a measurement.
{"formula": "In2AlSb3", "space_group": "I-4m2", "property": "self-trapping of a carrier as a small polaron", "of": {"carrier": "electron"}, "method": {"name": "r²SCAN+rVV10 supercell at one k-point, searched from several distortions in PBEsol, with the carrier's self-interaction avoided by taking its energy from an orbital of the distorted, neutral cell and its forces from a run with a twentieth of it", "program": "VASP 6.6.1, with our DFT code for the permittivities", "known_error": "In 34 cases in oxides and halides, of which only three were free holes, it agreed with measurement on whether a carrier traps itself."}, "notes": ["A starting distortion around a single atom was calculated for In, and for no other element.", "The values leave out spin–orbit coupling.", "The remaining notes are on the crystal's structure and ground state.", "Without spin–orbit coupling, a narrow gap in r²SCAN+rVV10 of a compound of Sb, Te, Hg or Tl can be too wide as well as too narrow.", "With spin–orbit coupling a gap in r²SCAN+rVV10 is usually too narrow, so it needn't be nearer the real one than the gap without."], "structure": {"cell": {"a": 4.519, "c": 19.214}, "sites": [["In", "4e", 0, 0, 0.3365], ["Al", "2a", 0, 0, 0], ["Sb", "2c", 0, 0.5, 0.25], ["Sb", "4f", 0, 0.5, 0.5762]], "relaxed_in": "r²SCAN+rVV10", "starting_structure": "a calculated one, made by putting other elements into a structure from the Materials Project or the Crystallography Open Database and relaxing it with the learned potential PET-OMat"}, "values": {"trapping_energy_eV": 0.0}, "ground_state": {"method": "r²SCAN+rVV10", "program": "our DFT code", "energy_above_hull_meV_per_atom": 8, "magnetic_order": "none"}, "notes_on_the_results": {"notes": ["The supercell has 54 atoms, and its images lie 13.6 Å apart. In that cell, at one mean-value k-point, away from Γ, VASP relaxed one starting distortion with PBEsol, in which it never bound the electron, and then that one with r²SCAN+rVV10. In r²SCAN+rVV10, at that k-point, the undistorted cell's lowest empty orbital is 45% on Sb, 42% on In and 13% on Al, counting only what lies within spheres about the atoms, which would miss much of it if it is s-like.", "No self-trapped electron was found. From the likeliest starting structure it spread too far to count as localised in both functionals, even when the forces that it exerts on the atoms were artificially increased. So the trapping energy is given as 0. A large polaron, wider than the cell, isn't ruled out."]}, "run_times": {"this_property": ["Our DFT code, r²SCAN single point, 2 runs (6 atoms): 7 s (75 k-points) and 12 s (243 k-points) on 4 vCPUs (AMD EPYC).", "Our DFT code, r²SCAN single point with band energies, 2 runs (6 atoms, 147 k-points): 8 s (bands at 3 k-points) and 18 s (bands at 65 k-points) on 4 vCPUs (AMD EPYC).", "Our DFT code, r²SCAN DFPT Γ-point phonons, permittivity and Born charges with their ground state (6 atoms, 243 k-points, further k-points of its own for the field's response): 49 s on 16 vCPUs (AMD EPYC).", "pydefect, finite-size charge corrections: 3 s on 4 vCPUs (AMD EPYC)."]}}